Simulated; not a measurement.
{"formula": "RbAu5", "space_group": "P6/mmm", "property": "Mössbauer parameters", "of": {"nucleus": "197Au"}, "method": {"name": "r²SCAN", "program": "dft", "known_error": "Those of linear gold(I) were 11 to 38% too small, and those of square-planar gold(III) up to 1.9 mm/s off, most of all where the measured one is near zero."}, "notes": ["Spin–orbit coupling is left out, which can move the gradients at and beside Au. In our tests it moved some heavy elements' by next to nothing, and Bi's in Bi₂Se₃ by over half."], "values": {"sites": {"Au1": {"isomer_shift_mm_per_s": null, "quadrupole_splitting_mm_per_s": -2.67, "Vzz_1e21_V_per_m2": -25.2, "asymmetry": 0, "Vzz_axis": "along c"}, "Au2": {"isomer_shift_mm_per_s": null, "quadrupole_splitting_mm_per_s": 2.77, "Vzz_1e21_V_per_m2": 24.6, "asymmetry": 0.6, "Vzz_axis": "at right angles to c"}}}, "structure": {"cell": {"a": 5.843, "c": 4.461}, "sites": [["Rb", "1a", 0, 0, 0], ["Au", "2c", "1/3", "2/3", 0], ["Au", "3g", 0.5, 0, 0.5]], "relaxed_in": "r²SCAN", "starting_structure": "a measured one from the Crystallography Open Database"}, "ground_state": {"method": "r²SCAN", "program": "dft", "energy_above_hull_meV_per_atom": 0, "magnetic_order": "none"}, "notes_on_the_results": {"notes": ["The parameters are for atoms at rest. Velocities are for the γ ray of 77.3 keV. The splitting has the sign of eQVzz, for the ground level's tabulated quadrupole moment Q of +547 mb (Stone, IAEA, INDC(NDS)-0833, 2021). A site's number counts its element's sites in the structure's order.", "At Au1 the isomer shift comes out as +1.72 mm/s.", "At Au2 the isomer shift comes out as +1.04 mm/s.", "By Löwdin's projections in the DFT code, Au1's d orbitals hold 9.80 electrons, and dxy + dx²−y² − (dxz + dyz)/2 − dz² is +0.07, with z along the axis of Vzz; Au2's d orbitals hold 9.78 electrons, and dxy + dx²−y² − (dxz + dyz)/2 − dz² is −0.06, with z along the axis of Vzz. These counts move charge from anions to cations, so they compare only between sites with like neighbours, and to about 0.03 electron. A positive imbalance makes Vzz more positive, but uneven p orbitals, which aren't counted, often outweigh it.", "The isomer shift is against a source in Pt, from the density at the nucleus by a straight line that is fitted to the measured shifts of 12 sites. It misses those by nearly a fifth of their range, so the shift isn't given as a value."]}, "run_times": {"this_property": ["r²SCAN single point with electric field gradients (6 atoms, 3,528 k-points): 80 s on 4 vCPUs (Intel Xeon).", "r²SCAN single point with electric field gradients on a coarser k-mesh as a check (6 atoms, 1,694 k-points): 15 s on 4 vCPUs (Intel Xeon).", "r²SCAN single point (6 atoms, 891 k-points): 13 s on 4 vCPUs (AMD EPYC).", "Together these used 7.2 vCPU-minutes."]}}